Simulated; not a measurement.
{"material": "perovskite DyAlO₃, stress-free", "wanted": "its permittivity, soft modes and gap, as a capacitor's dielectric", "series": ["perovskite AAlO₃, stress-free: A changes"], "method": "Plane-wave PAW DFT in VASP 6.6.1 (a patched build, r10), at 0 K and without spin, in a neutral periodic cell, Dy₄Al₄O₁₂. It has a cutoff of 600 eV, mostly the GW potentials, a correction for Pulay stress, and 16 k-points, moved a quarter of a step off Γ. The 4f shell of Dy is held in the core. The learned potential PET-MAD searched for distortions from 34 shaken starts, and PBEsol relaxed its lowest minimum. Each functional relaxed the atoms and the lattice itself, and went on downhill wherever a vibration at Γ was unstable, alone or with a strain, whose stiffness was taken from the learned potential. So only distortions with this cell's period were tried. Force constants are by central differences: along all 57 directions in PBEsol, and along the soft and polar ones (5 in r²SCAN+rVV10 and 5 in the LDA) in the others, with PBEsol's between the rest. Optical permittivities and Born charges are by perturbation theory, which VASP doesn't have for meta-GGAs. So each permittivity that is labelled r²SCAN+rVV10 has that functional's structure and forces, but PBEsol's optical part and Born charges on that structure. For fields of 1 MV/cm, the atoms are relaxed at fixed strain under the field's forces on their zero-field Born charges, with the symmetry that the field leaves. Gaps are on a finer mesh through Γ. A hybrid's is for the r²SCAN+rVV10 structure, as PBEsol's gap there plus the hybrid's change from it on a coarse mesh. The dielectric-dependent hybrid is PBE0 with its share of exact exchange set to 1 over PBEsol's mean optical permittivity there.", "definitions": "Permittivities are relative and at fixed strain, for one domain with classical ions at 0 K, and have no part from moving walls, hopping defects or carriers. a, b and c are the conventional axes of the ideal perovskite structure, as this cell deforms them. Where it shears them, values along a, b and c are along the three perpendicular directions that lie nearest to them. A mean is a third of the trace. A numerical range is for every force constant being 0.1 eV/Å² stiffer or softer, and a permittivity is given as over a value where a direction that carries a dipole is too flat to resolve. The permittivity between two fields is the change in electric displacement over the change in field, each applied to the relaxed cell. An axis's soft mode is the lowest transverse vibration that gives at least a tenth of the ions' permittivity along it, or else the one that gives most. Where several give about a tenth, a slight change in the forces can change which that is. A negative frequency is an imaginary one. A polar distortion is one that allows a polarisation which the ions on their ideal sites wouldn't, and may be only a dopant's off-centring. Shifts are from the nearest ideal sites, less the anions' mean shift. Their polarisation has no part from the electrons, and includes that of the atoms that move around a dopant or vacancy, which isn't ferroelectricity. Space groups hold within 0.012 Å, and coordinations are Hoppe's effective ones. A cell's framework is the bonds of the cations on Al's sites, up to 1.3 times each one's mean length. The cell counts as its phase while it keeps most of the ideal framework's bonds, gains few others, and keeps roughly its shape, so it may be tilted, distorted, or rebuilt around a dopant.", "known_errors": ["Against measurements, where the first method is judged by marks that were set beforehand. In these checks alone, a cell with any polar distortion counts as having a 1/ε of 0, since none of the measured crystals is ferroelectric.", "1/ε of zirconates, hafnates, scandates and like perovskites at room temperature, in r²SCAN+rVV10, PBEsol and the LDA: 22 values are off by a mean 10%, 13% and 11%, or with signs −2.5%, −8% and −2.3% (mark 20%). That passes.", "1/ε between undoped oxides or their axes, in r²SCAN+rVV10, PBEsol and the LDA: 20 changes are off by 23%, 24% and 26% of their mean size (mark 50%); the sign is right in 20, 20 and 20 of 20 (mark 80%). That passes. Scored again afterwards, with each polar cell's own permittivity: 20 changes are off by 24%, 26% and 26% of their mean size; the sign is right in 20, 19 and 20 of 20.", "The permittivity in a field has no check against measurements for such oxides.", "Undoped oxides' soft modes at room temperature, in r²SCAN+rVV10, PBEsol and the LDA: 11 values are off by a mean 17%, 27% and 15%, or with signs −14%, −27% and −9% (mark 15%). That misses.", "Undoped oxides' lattice constants at room temperature, in r²SCAN+rVV10, PBEsol and the LDA: 12 values are off by a mean 0.2%, 0.3% and 1.2%, or with signs −0.2%, −0.3% and −1.2% (mark 0.5%). That passes.", "Undoped oxides' optical permittivity, which for the first method is PBEsol's on its structure, in r²SCAN+rVV10, PBEsol and the LDA: 7 values are off by a mean 15%, 16% and 15%, or with signs 15%, 16% and 15% (mark 10%). That misses.", "Undoped oxides' gaps, mostly optical ones, in HSE06, the dielectric-dependent hybrid, r²SCAN+rVV10, PBEsol and the LDA: 18 values are off by a mean 8%, 6%, 29%, 42% and 40%, or with signs −2.6%, 3.0%, −29%, −42% and −40% (mark 10%); 11 changes are off by 38%, 20%, 38%, 48% and 43% of their mean size (mark 50%); the sign is right in 10, 11, 10, 9 and 10 of 11 (mark 80%). That passes.", "A ferroelectric cell's permittivity is that of one frozen domain. So a dopant or strain that makes it more polar can lower it here, and yet raise it at room temperature, by bringing the Curie point nearer. No such permittivity has a check against measurements.", "A finer k-mesh moved a soft mode's force constant by up to 0.1 eV/Å² in rutile, anatase and SrTiO₃, which is about 3% of a permittivity of 100, and 30% of one of 1,000. Equivalent axes can differ by as much. Four cases were repeated whole on finer meshes, which moved their gaps by under 1%.", "In the first 63 repeats in Quantum ESPRESSO, with other potentials, PBEsol's 1/ε differed by a median 3%. Soft crystals differed more: KTaO₃'s permittivity was about 330 here and 2,500 there, and BaO's 109 and 75.", "The learned potential slightly favours polar forms. Of the first 135 cells that were searched again from another seed, two ended lower, by 1 and 4 meV per formula unit. "], "static_permittivity_along_a_b_c": {"r²SCAN+rVV10": [16.8, 16.8, 16.0], "PBEsol": [16.9, 16.9, 16.3], "LDA": [16.0, 16.0, 15.3]}, "mean_static_permittivity": {"r²SCAN+rVV10": 16.5, "PBEsol": 16.7, "LDA": 15.8}, "principal_static_permittivities": {"r²SCAN+rVV10": [16.0, 16.2, 17.4], "PBEsol": [16.0, 16.3, 17.8], "LDA": [15.2, 15.3, 16.9]}, "optical_permittivity_along_a_b_c": {"PBEsol on the r²SCAN+rVV10 structure": [4.23, 4.23, 4.11], "PBEsol": [4.21, 4.21, 4.08], "LDA": [4.2, 4.2, 4.07]}, "along b (the most polarisable axis in PBEsol)": {"static_permittivity's_numerical_range": {"r²SCAN+rVV10": [16.7, 16.9], "PBEsol": [16.7, 17.0], "LDA": [15.9, 16.1]}, "permittivity_between_fields_of_±1_MV_per_cm": {"r²SCAN+rVV10": 16.8, "PBEsol": 16.9, "LDA": 16.0}, "polarisation_gained_in_each_field_uC_per_cm2": {"r²SCAN+rVV10": [1.4, 1.4], "PBEsol": [1.41, 1.41], "LDA": [1.33, 1.33]}, "energy_stored_in_each_field_J_per_cm3": {"r²SCAN+rVV10": [0.7, 0.7], "PBEsol": [0.7, 0.7], "LDA": [0.66, 0.66]}}, "soft_mode_along_a_b_c_per_cm": {"r²SCAN+rVV10": [216, 216, 211], "PBEsol": [211, 211, 207], "LDA": [220, 220, 218]}, "its_share_of_the_ions'_permittivity": {"r²SCAN+rVV10": [0.32, 0.32, 0.64], "PBEsol": [0.33, 0.33, 0.63], "LDA": [0.32, 0.32, 0.62]}, "the_cell's_lowest_and_highest_optical_vibration_per_cm": {"PBEsol": [99, 721]}, "gap_eV": {"r²SCAN+rVV10": 6.39, "PBEsol": 5.79, "LDA": 5.8, "HSE06": 7.43, "dielectric-dependent hybrid": 8.09}, "dielectric-dependent_hybrid's_share_of_exact_exchange": 0.239, "space_group": {"r²SCAN+rVV10": "Pnma", "PBEsol": "Pnma", "LDA": "Pnma"}, "a_b_c_A": {"r²SCAN+rVV10": [3.699, 3.699, 3.681], "PBEsol": [3.706, 3.706, 3.681], "LDA": [3.675, 3.675, 3.649]}, "angles_deg": {"r²SCAN+rVV10": [90.0, 90.0, 88.5], "PBEsol": [90.0, 90.0, 88.2], "LDA": [90.0, 90.0, 88.2]}, "volume_per_formula_unit_A3": {"r²SCAN+rVV10": 50.35, "PBEsol": 50.55, "LDA": 49.27}, "mean_polar_shift_of_Al_along_a_b_c_A": {"r²SCAN+rVV10": [0.0, 0.0, 0.0], "PBEsol": [0.0, 0.0, 0.0], "LDA": [0.0, 0.0, 0.0]}, "mean_angle_at_the_anions_that_join_octahedra_deg": {"r²SCAN+rVV10": 152.6, "PBEsol": 151.5, "LDA": 151.8}, "what_explains_them_in_r²SCAN+rVV10": {"by_element": {"Dy": {"mean_bond_A": 2.364, "shortest_bond_A": 2.244, "coordination": 7.5, "largest_shift_A": 0.28, "mean_PBEsol_born_charge_along_a_b_c_e": [4.0, 4.0, 3.75]}, "Al": {"mean_bond_A": 1.901, "shortest_bond_A": 1.894, "coordination": 6.0, "largest_shift_A": 0.0, "mean_PBEsol_born_charge_along_a_b_c_e": [2.93, 2.93, 2.94]}, "O": {"largest_shift_A": 0.45, "mean_PBEsol_born_charge_along_a_b_c_e": [-2.31, -2.31, -2.23]}}, "framework's_bonds": {"ideal": 24, "lost": 0, "new": 0}, "valence_edge": {"over_the_mean_potential_at_the_oxygen_cores_eV": 121.66, "elements'_shares": {"O": 0.9, "Dy": 0.09}}, "conduction_edge": {"over_the_mean_potential_at_the_oxygen_cores_eV": 128.05, "elements'_shares": {"Dy": 0.83, "O": 0.17}}}, "a_further_search": "A search three times as long as the first, from another seed, ended no more than 0.5 meV per formula unit lower in PBEsol.", "r²SCAN+rVV10_structure": {"cell_A": [[3.746, 3.746, 0.0], [3.651, -3.651, 0.0], [0.0, 0.0, -7.361]], "fractional_positions": {"Dy": "0.9488 0.0121 0.5000; 0.0512 0.9879 0.0000; 0.4488 0.4879 0.5000; 0.5512 0.5121 0.0000", "Al": "0.0000 0.5000 0.7500; 0.0000 0.5000 0.2500; 0.5000 0.0000 0.7500; 0.5000 0.0000 0.2500", "O": "0.0207 0.5838 0.5000; 0.9793 0.4162 0.0000; 0.2076 0.2073 0.7057; 0.5207 0.9162 0.5000; 0.2076 0.2073 0.2943; 0.4793 0.0838 0.0000; 0.2924 0.7073 0.7943; 0.2924 0.7073 0.2057; 0.7076 0.2927 0.7057; 0.7924 0.7927 0.7943; 0.7076 0.2927 0.2943; 0.7924 0.7927 0.2057"}}, "run_times": ["a search with the learned potential PET-MAD, 4 runs (10 to 20 atoms): 33 to 103 s each on 16 vCPUs (AMD EPYC, Intel Xeon).", "PBEsol relaxation in VASP, 7 runs (10 to 20 atoms): 20 to 246 s each on 16 vCPUs (AMD EPYC, Intel Xeon).", "PBEsol forces on displaced atoms in VASP, 2 runs (20 atoms): 236 to 279 s each on 16 vCPUs (AMD EPYC, Intel Xeon).", "r²SCAN+rVV10 relaxation in VASP, 3 runs (10 to 20 atoms): 193 to 627 s each on 16 vCPUs (AMD EPYC, Intel Xeon).", "PBEsol permittivity and Born charges by perturbation theory in VASP, 2 runs (20 atoms): 299 to 408 s each on 16 vCPUs (AMD EPYC).", "r²SCAN+rVV10 forces on displaced atoms in VASP, 2 runs (20 atoms): 543 to 573 s each on 16 vCPUs (AMD EPYC).", "r²SCAN+rVV10 relaxation under constant forces in VASP (20 atoms): 325 s on 16 vCPUs (AMD EPYC).", "r²SCAN+rVV10 levels on a fine mesh in VASP (20 atoms): 122 s on 16 vCPUs (Intel Xeon).", "PBEsol relaxation under constant forces in VASP (20 atoms): 88 s on 16 vCPUs (AMD EPYC).", "PBEsol levels on a fine mesh in VASP, 4 runs (10 to 20 atoms): 52 to 129 s each on 16 vCPUs (AMD EPYC, Intel Xeon).", "LDA relaxation in VASP, 3 runs (10 to 20 atoms): 19 to 109 s each on 16 vCPUs (AMD EPYC, Intel Xeon).", "LDA forces on displaced atoms in VASP (20 atoms): 255 s on 16 vCPUs (AMD EPYC).", "LDA permittivity and Born charges by perturbation theory in VASP (20 atoms): 257 s on 16 vCPUs (AMD EPYC).", "LDA relaxation under constant forces in VASP (20 atoms): 114 s on 16 vCPUs (AMD EPYC).", "LDA levels on a fine mesh in VASP (20 atoms): 95 s on 16 vCPUs (AMD EPYC).", "HSE06 single point in VASP, 3 runs (10 to 20 atoms): 129 to 185 s each on 32 vCPUs (Intel Xeon).", "dielectric-dependent hybrid single point in VASP (20 atoms): 260 s on 32 vCPUs (AMD EPYC)."]}